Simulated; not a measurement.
{"formula": "HoNi2B2C", "space_group": "I4/mmm", "property": "surface energy and work function", "of": {"face": "(1 0 1)", "terminations": ["Ni, with B at 0.35 Å beneath it as cut", "Ho, with Ni at 0.83 Å beneath it as cut"]}, "method": {"name": "r²SCAN on a slab", "program": "our DFT code", "known_error": "In our r²SCAN tests, work functions were 0.2 eV too low on average and up to 0.7 (37 faces of 16 crystals), and five elements' mean surface energies within 21% of measurement; compounds' are untested."}, "notes": ["The slab has no spin, so any moment that Ni would take up at the face is left out.", "The surface stress is rough: in our test on one face of a metal, it went from 0.8 to 1.9 N/m with the mesh and the thickness.", "The slab's two sides differ, so its energy and stress are their means, and any pair of numbers is in the order of the terminations.", "The slab is bare and stoichiometric. A learned potential (PET-OMat) chose its cut and starting positions, from which r²SCAN relaxed it, with its middle held. A reconstruction may have been missed, and no other thickness was tried.", "The remaining notes are on the crystal's structure and ground state.", "Ho is calculated as trivalent, with its 4f electrons held in the core, so their moment and levels are left out. Its PAW file is pslibrary's, regenerated with an added f projector that was set by agreement with VASP."], "values": {"mean_surface_energy_J_per_m2": 2.44, "work_function_eV": [4.84, 2.64], "mean_tensile_surface_stress_averaged_over_directions_N_per_m": 0.9, "outer_atoms_move_out_from_slab_middle_A": [{"Ni": -0.25}, {"Ho": -0.2}]}, "structure": {"cell": {"a": 3.5, "c": 10.408}, "sites": [["Ho", "2a", 0, 0, 0], ["Ni", "4d", 0, 0.5, 0.25], ["B", "4e", 0, 0, 0.3568], ["C", "2b", 0, 0, 0.5]], "relaxed_in": "r²SCAN", "starting_structure": "a calculated one from the Materials Project", "slab": {"atoms": 30, "thickness_A": 16.6, "surface_cell": {"a": 3.5, "b": 5.76, "gamma": 107.7}}}, "ground_state": {"method": "r²SCAN", "program": "our DFT code", "energy_above_hull_meV_per_atom": 0, "magnetic_order_without_4f_moments": "none"}, "notes_on_the_results": {"notes": ["The cut breaks 20.8 Ho–Ni (3.14 Å), 10.4 Ho–C (2.47 Å), 10.4 Ni–B (2.07 Å), 10.4 Ni–Ni (2.47 Å) and 5.2 Ho–Ho (3.50 Å) bonds per nm², besides 20.8 Ho–B (2.89 Å) contacts, for the two new faces together.", "Another cut of this face gives 2.21 J/m²."]}, "run_times": {"this_property": ["The learned potential PET-OMat, first guess at the structure, which DFT may not use (6 atoms): 10 s on 4 vCPUs (AMD EPYC).", "The learned potential PET-OMat, screening and relaxations of candidate slabs, 3 runs (at most 112 atoms): from 51 s (1 face) to 4.2 min (12 faces) on 16 vCPUs, summing to 6.3 min.", "Our DFT code, r²SCAN relaxation in a fixed cell, 4 runs (cell with vacuum): from 16 s (18 atoms, 121 k-points, 5 steps) to 1.9 min (60 atoms, 42 k-points, 6 steps) on 16 vCPUs (AMD EPYC), summing to 3.5 min.", "Our DFT code, r²SCAN single point, 5 runs: from 21 s (18 atoms, 256 k-points, cell with vacuum) to 1.8 min (60 atoms, 80 k-points, cell with vacuum) on 16 vCPUs (AMD EPYC), summing to 4.9 min.", "Our DFT code, r²SCAN single point, 3 runs (6 atoms): from 45 s (3,328 k-points) to 79 s (3,190 k-points) on 4 vCPUs (AMD EPYC), summing to 3.2 min.", "Together these used 4.2 vCPU-hours.", "These runs were for 4 cuts of its faces together."]}}